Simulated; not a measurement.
{"series": "Core levels after adsorption of the chlorosilanes on hydroxylated monoclinic HfO₂(-111), with 2.3 terminal OH and 2.3 bridging OH per nm²", "what_changes": "the number of Cl", "about": "These values are gathered from the members' own records, and the series may have further members that aren't given here. A pair of members is compared in the methods that have both. The methods disagree on it if two put it in opposite orders, each by more than any stated margin, and it's otherwise too close to tell if one is within that margin. Signs are counted likewise. A percentage is null where the mean size is within the margin. Agreement between methods doesn't show that they're right.", "quantities": [{"quantity": "Si 2p3/2 binding energy from the clean face's vacuum level, in eV", "methods_and_checks": ["Plane-wave PAW DFT in VASP 6.6.1, as the difference of total energies with and without a core hole, corrected on a surface for the hole's periodic images. Each functional takes the same structure, which r²SCAN+rVV10 in our DFT code relaxed, mostly from a learned potential's proposal. Each element's binding energies are tied to one measured line, so the functionals' agreement on their size shows little, and it's their changes between members that test them. The runs have a frozen core, and on our test molecules r²SCAN's 2p shifts of Al, Si, P and S were on average 6 to 7% larger than all-electron PySCF's, by up to 0.6 eV, and some metals' were off by as large a share or more. A small shift whose initial- and final-state parts nearly cancel can be off by a larger one. A member with unlike atoms of an element gives the sort that its note names. Unless the quantity names an element, that atom can be of another element from one member to the next, as the one that binds comes first. Outside metals each face has its own zero, its vacuum level, so a change of binding energy between faces includes that of their potentials, and spectra wouldn't show it as it stands. Members can differ in their site and coverage, and their own records have the known errors."], "members": [{"member": "SiH4", "note": "2p3/2 of Si in SiH4, bonded to 4 H, and to O of the surface; its sort is unchecked against measurements", "r²SCAN": 105.97, "HSE06": 106.06, "PBEsol": 105.87}, {"member": "SiH3Cl", "note": "2p3/2 of Si in SiH3Cl, bonded to 3 H, and to O of the surface; its own record has a doubt; its sort is unchecked against measurements", "r²SCAN": 106.24, "HSE06": 106.33, "PBEsol": 106.12}, {"member": "SiCl4", "note": "2p3/2 of Si in SiCl4, bonded to 4 Cl, and to O of the surface; its own record has a doubt; its sort is unchecked against measurements", "r²SCAN": 108.86, "HSE06": 108.98, "PBEsol": 108.58}], "agreement": {"margin": 0.1, "all methods": {"on_each_member's_sign": {"agree": 3, "disagree": 0}, "on_each_pair's_order": {"agree": 3, "disagree": 0}}, "HSE06 against r²SCAN": {"on_each_member's_sign": {"agree": 3, "disagree": 0}, "on_each_pair's_order": {"agree": 3, "disagree": 0}, "mean_difference": 0.1, "mean_absolute_difference_as_percent_of_the_mean_size": 0.1, "mean_absolute_difference_in_changes_between_members_as_percent_of_their_mean_size": 1.0}, "PBEsol against r²SCAN": {"on_each_member's_sign": {"agree": 3, "disagree": 0}, "on_each_pair's_order": {"agree": 3, "disagree": 0}, "mean_difference": -0.167, "mean_absolute_difference_as_percent_of_the_mean_size": 0.2, "mean_absolute_difference_in_changes_between_members_as_percent_of_their_mean_size": 6.2}}}, {"quantity": "shift of the named atom's line from the free molecule's, in eV", "methods_and_checks": ["Plane-wave PAW DFT in VASP 6.6.1, as the difference of total energies with and without a core hole, corrected on a surface for the hole's periodic images. Each functional takes the same structure, which r²SCAN+rVV10 in our DFT code relaxed, mostly from a learned potential's proposal. Each element's binding energies are tied to one measured line, so the functionals' agreement on their size shows little, and it's their changes between members that test them. The runs have a frozen core, and on our test molecules r²SCAN's 2p shifts of Al, Si, P and S were on average 6 to 7% larger than all-electron PySCF's, by up to 0.6 eV, and some metals' were off by as large a share or more. A small shift whose initial- and final-state parts nearly cancel can be off by a larger one. A member with unlike atoms of an element gives the sort that its note names. Unless the quantity names an element, that atom can be of another element from one member to the next, as the one that binds comes first. Outside metals each face has its own zero, its vacuum level, so a change of binding energy between faces includes that of their potentials, and spectra wouldn't show it as it stands. Members can differ in their site and coverage, and their own records have the known errors."], "members": [{"member": "SiH4", "note": "2p3/2 of Si in SiH4, bonded to 4 H, and to O of the surface; counted from free SiH4's Si bonded to 4 H; its sort is unchecked against measurements", "r²SCAN": -1.13, "HSE06": -1.04, "PBEsol": -1.23}, {"member": "SiH3Cl", "note": "2p3/2 of Si in SiH3Cl, bonded to 3 H, and to O of the surface; counted from free SiH3Cl's Si bonded to 3 H and Cl; its own record has a doubt; its sort is unchecked against measurements", "r²SCAN": -1.81, "HSE06": -1.74, "PBEsol": -1.87}, {"member": "SiCl4", "note": "2p3/2 of Si in SiCl4, bonded to 4 Cl, and to O of the surface; counted from free SiCl4's Si bonded to 4 Cl; its own record has a doubt; its sort is unchecked against measurements", "r²SCAN": -1.34, "HSE06": -1.3, "PBEsol": -1.4}], "agreement": {"margin": 0.1, "all methods": {"on_each_member's_sign": {"agree": 3, "disagree": 0}, "on_each_pair's_order": {"agree": 3, "disagree": 0}}, "HSE06 against r²SCAN": {"on_each_member's_sign": {"agree": 3, "disagree": 0}, "on_each_pair's_order": {"agree": 3, "disagree": 0}, "mean_difference": 0.0667, "mean_absolute_difference_as_percent_of_the_mean_size": 4.7, "mean_absolute_difference_in_changes_between_members_as_percent_of_their_mean_size": 7.4}, "PBEsol against r²SCAN": {"on_each_member's_sign": {"agree": 3, "disagree": 0}, "on_each_pair's_order": {"agree": 3, "disagree": 0}, "mean_difference": -0.0733, "mean_absolute_difference_as_percent_of_the_mean_size": 5.1, "mean_absolute_difference_in_changes_between_members_as_percent_of_their_mean_size": 5.9}}}, {"quantity": "shift from the substrate's own line, of a surface atom that the species has changed, in eV", "methods_and_checks": ["Plane-wave PAW DFT in VASP 6.6.1, as the difference of total energies with and without a core hole, corrected on a surface for the hole's periodic images. Each functional takes the same structure, which r²SCAN+rVV10 in our DFT code relaxed, mostly from a learned potential's proposal. Each element's binding energies are tied to one measured line, so the functionals' agreement on their size shows little, and it's their changes between members that test them. The runs have a frozen core, and on our test molecules r²SCAN's 2p shifts of Al, Si, P and S were on average 6 to 7% larger than all-electron PySCF's, by up to 0.6 eV, and some metals' were off by as large a share or more. A small shift whose initial- and final-state parts nearly cancel can be off by a larger one. A member with unlike atoms of an element gives the sort that its note names. Unless the quantity names an element, that atom can be of another element from one member to the next, as the one that binds comes first. Outside metals each face has its own zero, its vacuum level, so a change of binding energy between faces includes that of their potentials, and spectra wouldn't show it as it stands. Members can differ in their site and coverage, and their own records have the known errors."], "members": [{"member": "SiH4", "note": "1s of surface O bonded to 3 Hf, and to Si of the species; its sort is unchecked against measurements", "r²SCAN": 0.94, "HSE06": 0.94, "PBEsol": 0.86}, {"member": "SiH3Cl", "note": "4f7/2 of surface Hf bonded to 6 O, and to Cl of the species; its own record has a doubt; its sort is unchecked against measurements", "r²SCAN": 0.21, "HSE06": 0.22, "PBEsol": 0.2}, {"member": "SiCl4", "note": "4f7/2 of surface Hf bonded to 6 O, and to Cl of the species; its own record has a doubt; its sort is unchecked against measurements", "r²SCAN": 0.06, "HSE06": 0.07, "PBEsol": 0.05}], "agreement": {"margin": 0.1, "all methods": {"on_each_member's_sign": {"agree": 2, "disagree": 0, "too_close_to_tell": 1}, "on_each_pair's_order": {"agree": 3, "disagree": 0}}, "HSE06 against r²SCAN": {"on_each_member's_sign": {"agree": 2, "disagree": 0, "too_close_to_tell": 1}, "on_each_pair's_order": {"agree": 3, "disagree": 0}, "mean_difference": 0.00667, "mean_absolute_difference_as_percent_of_the_mean_size": 1.7, "mean_absolute_difference_in_changes_between_members_as_percent_of_their_mean_size": 1.1}, "PBEsol against r²SCAN": {"on_each_member's_sign": {"agree": 2, "disagree": 0, "too_close_to_tell": 1}, "on_each_pair's_order": {"agree": 3, "disagree": 0}, "mean_difference": -0.0333, "mean_absolute_difference_as_percent_of_the_mean_size": 8.3, "mean_absolute_difference_in_changes_between_members_as_percent_of_their_mean_size": 8.0}}}, {"quantity": "Cl 2p3/2 binding energy from the clean face's vacuum level, in eV", "methods_and_checks": ["Plane-wave PAW DFT in VASP 6.6.1, as the difference of total energies with and without a core hole, corrected on a surface for the hole's periodic images. Each functional takes the same structure, which r²SCAN+rVV10 in our DFT code relaxed, mostly from a learned potential's proposal. Each element's binding energies are tied to one measured line, so the functionals' agreement on their size shows little, and it's their changes between members that test them. The runs have a frozen core, and on our test molecules r²SCAN's 2p shifts of Al, Si, P and S were on average 6 to 7% larger than all-electron PySCF's, by up to 0.6 eV, and some metals' were off by as large a share or more. A small shift whose initial- and final-state parts nearly cancel can be off by a larger one. A member with unlike atoms of an element gives the sort that its note names. Unless the quantity names an element, that atom can be of another element from one member to the next, as the one that binds comes first. Outside metals each face has its own zero, its vacuum level, so a change of binding energy between faces includes that of their potentials, and spectra wouldn't show it as it stands. Members can differ in their site and coverage, and their own records have the known errors."], "members": [{"member": "SiH3Cl", "note": "2p3/2 of Cl in SiH3Cl, bonded to Hf of the surface; its own record has a doubt; its sort is unchecked against measurements", "r²SCAN": 203.39, "HSE06": 203.38, "PBEsol": 203.43}, {"member": "SiCl4", "note": "2p3/2 of Cl in SiCl4, bonded to Si, and to Hf of the surface; the mean of 1 at 204.16 and 1 at 204.93 in r²SCAN; its own record has a doubt; its sort is unchecked against measurements", "r²SCAN": 204.54, "HSE06": 204.55, "PBEsol": 204.52}], "agreement": {"margin": 0.1, "all methods": {"on_each_member's_sign": {"agree": 2, "disagree": 0}, "on_each_pair's_order": {"agree": 1, "disagree": 0}}, "HSE06 against r²SCAN": {"on_each_member's_sign": {"agree": 2, "disagree": 0}, "on_each_pair's_order": {"agree": 1, "disagree": 0}, "mean_difference": 0.0, "mean_absolute_difference_as_percent_of_the_mean_size": 0.0, "mean_absolute_difference_in_changes_between_members_as_percent_of_their_mean_size": 1.7}, "PBEsol against r²SCAN": {"on_each_member's_sign": {"agree": 2, "disagree": 0}, "on_each_pair's_order": {"agree": 1, "disagree": 0}, "mean_difference": 0.01, "mean_absolute_difference_as_percent_of_the_mean_size": 0.0, "mean_absolute_difference_in_changes_between_members_as_percent_of_their_mean_size": 5.2}}}]}